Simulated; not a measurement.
{"formula": "La4Bi2O", "space_group": "I4/mmm", "property": "surface energy and work function", "of": {"face": "(0 0 1)", "termination": "La, with Bi at 0.67 Å beneath it as cut"}, "method": {"name": "r²SCAN+rVV10 on a slab", "program": "dft", "known_error": "In our r²SCAN tests, work functions were 0.2 eV too low on average and up to 0.7 (37 faces of 16 crystals), and five elements' mean surface energies within 21% of measurement; compounds' are untested."}, "notes": ["The surface stress is rough: in our test on one face of a metal, it went from 0.8 to 1.9 N/m with the mesh and the thickness.", "The cut breaks 8.7 La–Bi (3.33 Å) bonds per nm², for the two new faces together.", "The slab is bare and stoichiometric. A learned potential (PET-OMat) chose its cut and starting positions, from which r²SCAN+rVV10 relaxed it. A reconstruction may have been missed, and no other thickness was tried.", "The values leave out spin–orbit coupling."], "structure": {"cell": {"a": 4.799, "c": 18.054}, "sites": [["La", "4c", 0, 0.5, 0], ["La", "4e", 0, 0, 0.1762], ["Bi", "4e", 0, 0, 0.3607], ["O", "2a", 0, 0, 0]], "relaxed_in": "r²SCAN+rVV10", "starting_structure": "a calculated one from the Alexandria database", "slab": {"atoms": 14, "thickness_A": 18.1, "surface_cell": {"a": 4.8, "b": 4.8, "gamma": 90.0}}}, "values": {"surface_energy_J_per_m2": 0.55, "work_function_eV": 2.19, "tensile_surface_stress_averaged_over_directions_N_per_m": 2.3, "outer_atoms_move_out_from_slab_middle_A": {"La": 0.02}}, "ground_state": {"method": "r²SCAN+rVV10", "program": "dft", "energy_above_hull_meV_per_atom": 81, "magnetic_order": "none"}, "notes_on_the_results": {"notes": ["Relaxing forms new La–O bonds of 2.20 Å."]}, "run_times": {"this_property": ["The learned potential PET-OMat, first guess at the structure, which DFT may not use (7 atoms): 8 s on 4 vCPUs (AMD EPYC).", "The learned potential PET-OMat, screening and relaxations of candidate slabs, 3 runs (at most 112 atoms): from 42 s (1 face) to 4.1 min (14 faces) on 16 vCPUs, summing to 5.8 min.", "r²SCAN+rVV10 relaxation in a fixed cell (14 atoms, 64 k-points, cell with vacuum, 5 steps): 30 s on 4 vCPUs (AMD EPYC 9R45).", "r²SCAN+rVV10 relaxation in a fixed cell, 5 runs (cell with vacuum): from 2.5 min (28 atoms, 32 k-points, 8 steps) to 14 min (56 atoms, 16 k-points, 19 steps) on 16 vCPUs, summing to 28 min.", "r²SCAN+rVV10 single point, 5 runs: from 69 s (14 atoms, 144 k-points, cell with vacuum) to 2.7 min (7 atoms, 1,008 k-points) on 4 vCPUs (Intel Xeon), summing to 9.8 min.", "r²SCAN+rVV10 single point, 6 runs: from 32 s (7 atoms, 1,080 k-points) to 2.8 min (56 atoms, 36 k-points, cell with vacuum) on 16 vCPUs (AMD EPYC), summing to 11 min.", "Together these used 12 vCPU-hours.", "These runs were for 6 cuts of its faces together."]}}